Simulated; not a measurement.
{"formula": "AgRuO3", "space_group": "R-3", "property": "lattice thermal conductivity", "of": {"temperature_K": 300}, "method": {"name": "the phonons' Boltzmann equation by relaxation times, with three-phonon and isotope scattering but none by spins, and wave-like tunnelling between branches, on forces from r²SCAN", "program": "The DFT code and phono3py 4.13, with our own scripts for the force constants", "known_error": "In our tests near 300 K, some in PBEsol, crystals that were too anharmonic for this method or had imaginary modes came out at 0.3 to 4 times the measured value."}, "notes": ["The crystal is taken as perfectly ordered, and any mixing of its elements on one kind of site, as in a solid solution, would usually lower the conductivity, and greatly if their masses differ widely.", "The forces are those of the antiferromagnetic state that was calculated, at 0 K. Heat that the spins carry is left out, and so is their scattering of phonons. That scattering would lower the lattice's part, above all where the spins are disordered. In our test at 300 K, MnF₂, MnO and MnTe, and NiO and Fe₂O₃ with a U, came out at 0.7 to 1.4 times their measured conductivities, but Cr₂O₃ at 3.4 times.", "Wavevectors q are in the reciprocal axes of the conventional cell.", "The remaining notes are on the crystal's structure and ground state.", "r²SCAN can choose the wrong magnetic order, or give one to a crystal that really has none."], "caution": "Some of these results are doubtful; see the notes after them.", "structure": {"cell": {"a": 5.244, "c": 15.988}, "sites": [["Ag", "6c", 0, 0, 0.1382], ["Ru", "6c", 0, 0, 0.3377], ["O", "18f", 0.0065, 0.3843, 0.9334]], "relaxed_in": "r²SCAN", "starting_structure": "a calculated one from the Open Quantum Materials Database"}, "values": {"conductivity_W_per_m_K": null}, "ground_state": {"method": "r²SCAN", "program": "dft", "energy_above_hull_meV_per_atom": 0, "magnetic_order": "antiferromagnetic"}, "notes_on_the_results": {"notes": ["The conductivity isn't settled, since the fitted force constants give imaginary phonons, among them one of 4i cm⁻¹ at q = (0, 0, 1/2) (in the Brillouin zone of R-3), moving the atoms mostly perpendicular to c, with 41% of its kinetic energy on Ru, 39% on Ag and 20% on O, which may be the fit's error or a real instability.", "With the imaginary modes simply left out, phono3py gives 3.0 W/(m K) at 300 K, as a mean over directions, with principal values from 1.4 to 3.8. That is by relaxation times and tunnelling, and without four-phonon scattering. It may be far off, and counts as no value. In our test in DFT, five real crystals with modes of up to 110i cm⁻¹ came out at 0.3 to 1.9 times their measured conductivities.", "In its harmonic spectrum, by frozen waves, a mode at Γ or on the zone's boundary is too soft, beside the calculation's noise, to be sure of its frequency or that it's real.", "The remaining notes are on the crystal's structure and ground state.", "Without a U, the gap in r²SCAN of a compound with moments on an open d shell can be several times too narrow.", "The ground state leaves out spin–orbit coupling, which is strong on Ru, and can change or remove the moments, and with them the order and any gap."]}, "run_times": {"this_property": ["Drawing of randomly displaced supercells: 2 s on 4 vCPUs (Intel Xeon).", "r²SCAN single point, 132 runs (spin-polarised): from 10 s (30 atoms, 16 k-points) to 39 s (50 atoms, 20 k-points) on 16 vCPUs (AMD EPYC), summing to 42 min.", "r²SCAN single point, 14 runs (30 atoms, 12 k-points, spin-polarised): 24 to 29 s each on 4 vCPUs (AMD EPYC), summing to 6.0 min.", "PBEsol+U single point, 5 runs (10 atoms, spin-polarised): from 6 s (50 k-points, light settings) to 24 s (400 k-points) on 4 vCPUs (AMD EPYC), summing to 67 s.", "PBEsol+U relaxation (10 atoms, 196 k-points, spin-polarised, 6 steps): 14 s on 16 vCPUs (AMD EPYC).", "PBEsol+U search for the lowest filling of the orbitals (10 atoms, 25 k-points, spin-polarised, light settings): 5 s on 4 vCPUs (AMD EPYC).", "PBEsol+U single point with band energies (10 atoms, 7×7×7 k-mesh, bands at 174 k-points, spin-polarised): 16 s on 16 vCPUs (AMD EPYC).", "PBEsol+U single point with band energies, 3 runs (10 atoms, 7×7×7 k-mesh, spin-polarised): from 22 s (bands at 15 k-points) to 29 s (bands at 45 k-points) on 4 vCPUs (AMD EPYC), summing to 76 s.", "PBEsol+U DFPT permittivity and Born charges with their ground state (10 atoms, 7×7×7 k-mesh, 9×9×9 k-mesh for the density and further k-points of its own for the field's response, spin-polarised): 4.0 min on 16 vCPUs (AMD EPYC).", "phono3py, harmonic phonons, after a fit of force constants to given forces (10 atoms, 1,089 q-points): 44 s on 16 vCPUs (AMD EPYC).", "phono3py, phonon Boltzmann transport by relaxation times with three-phonon scattering, after a fit of force constants to given forces (10 atoms, 1,089 q-points): 3.6 min on 16 vCPUs (AMD EPYC).", "Together these used 14 vCPU-hours."]}}